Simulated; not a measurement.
{"material": "amorphous SiO₂/largely crystalline HfO₂ with an oxide layer of 50% B and 50% Sc", "family": "dipole layers between amorphous silica and largely crystalline hafnia", "design": {"dopant": "B", "codopant": "Sc", "share": 50}, "added_cations_1e14_per_cm2": {"B": 3.63, "Sc": 3.63}, "method": "Learned potentials made this structure. NEP89 quenched the two films, and PET-MAD relaxed them, and then, with every mass set to 25 u, melted the middle of the stack at 5000 K, held it at 3200 K for 4.5 ps, cooled it to 1400 K in 9 ps and then to 100 K, and relaxed it. r²SCAN at 500 eV (PAW, Γ point, dipole correction) then relaxed it for up to 12 steps, towards 0.12 eV/Å. Atoms tagged 0 stayed where the potentials put them, and those tagged 2 moved as one body. The undoped stacks' and crystalline oxides' values were calculated beforehand in the DFT code, with the same PAW files. A threshold shift is the vacuum step of a blank, which is the same stack with a layer of HfO₂, less this stack's.", "check_against_measurements": "This method missed its check: for six elements, differences between mean shifts were 0.32 V off, where 0.25 was allowed and predicting no change gives 0.44. That supports a large change's direction, and not its size. The other quantities are unchecked. No measured shift was compared for B. Measured with Sc alone, in other stacks: −0.05 V for a whole film of its oxide, with fixed charge taken out (Adachi et al., ECS Transactions 11(4), 157, 2007).", "limits": "There is no silicon channel, gate metal or fixed charge, and the layer was put at the interface by hand. The potentials have no explicit long-range electrostatics. PET-MAD's energies favour large dipoles more than r²SCAN's do, so it probably exaggerates differences between layers. The slab's free faces can set its gap. The melt's height is fixed by an assumed volume for each oxide, which the added thickness mostly repeats.", "note": "This is one small glass. Its step scatters from glass to glass by 0.6 to 1.2 V, depending on the layer, so only the mean of many is a prediction. A state's shares are as the DFT code divides it among the atoms, and another division would give other shares.", "zero_of_the_shifts": "The blank only adds HfO₂ to HfO₂, which should shift nothing, yet its vacuum step lies 0.26 ± 0.05 V from that of the stack with no layer, for an unknown cause. So the zero of these shifts is unsure by about that much, and those from the blank were mostly more negative than the measured ones. This layer's mean shift is negative from the blank and positive from the stack with no layer, so the calculation doesn't show which way it moves a threshold.", "threshold_shift_of_all_cells_V": {"mean": -0.208, "standard_error": 0.075, "cells": 126, "mean_from_the_stack_with_no_layer": 0.061}, "r2SCAN": {"vacuum_step_hafnia_less_silica_eV": -0.468, "slab_gap_eV": 4.097, "highest_filled_state_shares": {"O": 0.95, "Si": 0.0, "Hf": 0.05, "Sc": 0.0, "B": 0.0}, "lowest_empty_state_shares": {"O": 0.26, "Si": 0.01, "Hf": 0.1, "Sc": 0.61, "B": 0.02}, "threshold_shift_V": -1.459, "largest_force_left_eV_per_angstrom": 0.06, "dopants": {"B": {"effective_coordination_number": 2.68, "oxygen_bond_angstrom": 1.339, "share_of_its_oxygens_on_Si": 0.27, "share_of_its_oxygens_on_Hf": 0.55}, "Sc": {"effective_coordination_number": 4.94, "oxygen_bond_angstrom": 2.057, "share_of_its_oxygens_on_Si": 0.35, "share_of_its_oxygens_on_Hf": 0.53}}, "Si_O_Si_bridges": 43, "oxygens_on_one_Si": 10, "O_O_bonds": 0}, "structure_from_the_learned_potentials": {"cell_angstrom": [10.5, 10.5, 29.0], "elements": "O O O O Si O O Si Si Si O O Si O O O O Si Si O O O O O Si Si O Si O O O O O Si Si Si O Si Si Si Si O O O O O O Si O O O O O O O O O O Si Si Si O O Si O O Si O O O Si O O O O O Hf O O Hf O O O O Hf O O O O O O O Hf O Hf O Hf O O Hf O O Hf Hf Hf Hf O Hf Hf O O Hf O O Hf O O O O O O Hf Hf O Hf O O O O O Hf Hf Hf O O Hf O Hf O O Hf O O O O O Sc B O O O O O O O B O Sc O B Sc B Sc O", "tags": "10110100000110001001000101100101011111111000110110010101111011101001000121111222212212211111221112221112111221121212212121112112121222221221122211111111111111111111", "positions_angstrom": [[1.533, 9.57, 10.514], [8.428, 9.501, 7.616], [1.274, 2.395, 9.769], [10.054, 5.288, 10.503], [6.46, 1.243, 6.139], [6.538, 6.336, 11.638], [7.334, 5.438, 5.856], [0.918, 10.482, 6.653], [5.293, 10.36, 8.384], [8.407, 6.592, 6.314], [3.147, 2.494, 6.222], [7.781, 3.874, 13.138], [7.175, 7.903, 11.382], [2.041, 4.934, 6.192], [6.105, 4.55, 8.106], [6.341, 0.931, 7.732], [5.214, 0.135, 9.967], [0.314, 2.493, 8.466], [7.405, 8.448, 8.311], [0.773, 9.312, 13.125], [0.814, 1.424, 7.376], [8.409, 8.034, 5.484], [5.873, 8.886, 7.922], [4.607, 5.215, 10.343], [0.693, 5.272, 7.06], [4.575, 8.663, 12.58], [5.381, 1.267, 12.404], [3.574, 0.929, 6.267], [9.287, 2.164, 8.859], [5.269, 2.767, 10.01], [3.861, 0.274, 7.743], [3.366, 9.683, 12.321], [2.281, 0.068, 5.755], [0.353, 9.354, 9.414], [1.796, 10.01, 12.052], [0.642, 5.201, 11.812], [0.659, 8.147, 15.612], [0.535, 6.44, 9.769], [8.962, 1.302, 10.204], [4.316, 4.386, 14.568], [10.471, 9.155, 14.544], [7.872, 6.982, 7.806], [10.147, 10.115, 5.705], [5.003, 0.852, 5.469], [8.56, 7.674, 12.092], [10.297, 7.858, 9.652], [0.218, 3.897, 7.725], [5.787, 1.414, 10.84], [1.707, 1.134, 12.127], [9.927, 5.966, 6.289], [1.153, 6.205, 8.288], [6.039, 8.912, 11.947], [7.592, 0.254, 5.479], [3.282, 7.484, 15.024], [3.555, 4.084, 8.233], [7.426, 1.316, 10.648], [4.119, 7.194, 12.115], [4.386, 2.796, 14.588], [0.906, 2.301, 11.358], [6.264, 4.364, 6.474], [4.957, 5.849, 11.776], [9.663, 10.364, 9.878], [1.622, 6.282, 11.02], [4.898, 4.13, 9.146], [9.809, 1.976, 11.446], [6.743, 2.852, 6.024], [3.355, 4.049, 6.607], [1.286, 3.729, 12.008], [0.94, 9.397, 7.857], [4.732, 4.597, 5.919], [8.635, 9.6, 6.006], [7.424, 8.395, 9.891], [4.658, 9.612, 21.716], [8.687, 1.04, 19.906], [0.853, 4.002, 19.321], [10.287, 1.925, 17.184], [6.865, 2.696, 19.47], [7.427, 0.865, 23.475], [2.129, 9.61, 21.509], [0.887, 2.612, 23.098], [7.427, 7.868, 23.487], [3.091, 6.405, 17.687], [7.427, 4.361, 23.481], [4.984, 4.366, 23.524], [4.744, 0.561, 18.06], [4.983, 7.86, 23.526], [4.662, 2.614, 21.71], [5.047, 2.868, 18.5], [7.867, 1.876, 14.664], [8.532, 3.936, 19.819], [3.345, 4.537, 19.757], [10.255, 0.156, 15.192], [6.132, 2.612, 23.104], [9.905, 9.611, 21.718], [4.634, 0.873, 14.383], [2.819, 1.375, 17.633], [8.667, 1.088, 16.451], [4.985, 0.864, 23.526], [7.378, 6.121, 21.526], [6.13, 9.612, 23.107], [2.596, 3.842, 17.239], [3.414, 7.638, 19.933], [1.482, 0.85, 16.227], [0.882, 6.112, 23.1], [2.476, 2.662, 19.268], [1.917, 9.896, 19.344], [6.172, 0.853, 19.529], [3.544, 7.862, 21.995], [6.126, 6.113, 23.107], [0.524, 6.384, 17.653], [0.74, 9.839, 17.68], [8.791, 7.864, 22.009], [1.521, 2.695, 15.413], [7.377, 9.614, 21.522], [9.892, 2.591, 19.106], [4.661, 6.114, 21.707], [10.239, 4.366, 23.528], [5.289, 7.847, 16.246], [2.18, 7.865, 23.473], [2.854, 0.298, 14.921], [9.907, 6.116, 21.714], [1.789, 6.114, 19.331], [7.614, 9.807, 19.38], [3.461, 0.836, 19.912], [3.547, 4.363, 21.992], [3.429, 9.437, 17.978], [5.246, 4.938, 15.801], [2.134, 2.615, 21.509], [8.774, 8.176, 19.562], [2.18, 4.359, 23.466], [4.568, 7.765, 18.356], [3.549, 0.862, 21.992], [8.795, 4.364, 22.007], [10.24, 0.864, 23.527], [9.91, 2.616, 21.714], [0.885, 9.61, 23.099], [0.946, 8.034, 19.496], [8.797, 0.864, 22.004], [2.18, 0.86, 23.463], [5.801, 6.072, 18.225], [10.048, 8.18, 17.928], [2.131, 6.119, 21.514], [10.238, 7.86, 23.531], [7.382, 2.618, 21.52], [4.731, 4.931, 13.096], [8.501, 9.956, 17.523], [6.594, 6.352, 16.418], [2.247, 3.664, 15.928], [7.697, 6.527, 14.606], [5.476, 0.667, 16.192], [4.936, 8.958, 14.178], [8.486, 7.367, 16.59], [7.878, 2.385, 17.764], [5.928, 9.18, 18.534], [8.947, 8.563, 14.503], [7.83, 2.858, 13.863], [0.932, 1.28, 19.572], [1.849, 6.571, 16.012], [2.728, 4.739, 15.053], [8.45, 7.521, 15.223], [8.456, 5.872, 12.831], [4.447, 8.085, 15.181], [4.394, 4.648, 17.852], [10.393, 5.637, 13.15]]}, "structure_after_r2SCAN": {"cell_angstrom": [10.5, 10.5, 29.0], "elements": "O O O O Si O O Si Si Si O O Si O O O O Si Si O O O O O Si Si O Si O O O O O Si Si Si O Si Si Si Si O O O O O O Si O O O O O O O O O O Si Si Si O O Si O O Si O O O Si O O O O O Hf O O Hf O O O O Hf O O O O O O O Hf O Hf O Hf O O Hf O O Hf Hf Hf Hf O Hf Hf O O Hf O O Hf O O O O O O Hf Hf O Hf O O O O O Hf Hf Hf O O Hf O Hf O O Hf O O O O O Sc B O O O O O O O B O Sc O B Sc B Sc O", "tags": "10110100000110001001000101100101011111111000110110010101111011101001000121111222212212211111221112221112111221121212212121112112121222221221122211111111111111111111", "positions_angstrom": [[1.701, 9.672, 10.395], [8.428, 9.501, 7.616], [1.303, 2.457, 9.739], [10.17, 5.403, 10.65], [6.46, 1.243, 6.139], [6.779, 6.474, 11.495], [7.334, 5.438, 5.856], [0.918, 10.482, 6.653], [5.293, 10.36, 8.384], [8.407, 6.592, 6.314], [3.147, 2.494, 6.222], [8.068, 4.041, 12.854], [7.401, 8.036, 11.347], [2.041, 4.934, 6.192], [6.105, 4.55, 8.106], [6.341, 0.931, 7.732], [5.253, 0.153, 9.959], [0.314, 2.493, 8.466], [7.405, 8.448, 8.311], [1.043, 9.373, 12.987], [0.814, 1.424, 7.376], [8.409, 8.034, 5.484], [5.873, 8.886, 7.922], [4.742, 5.29, 10.288], [0.693, 5.272, 7.06], [4.809, 8.83, 12.475], [5.524, 1.362, 12.338], [3.574, 0.929, 6.267], [9.287, 2.164, 8.859], [5.283, 2.775, 9.975], [3.861, 0.274, 7.743], [3.584, 9.781, 12.124], [2.281, 0.068, 5.755], [0.438, 9.392, 9.426], [2.022, 10.104, 11.922], [0.894, 5.273, 11.853], [0.938, 8.386, 15.511], [0.654, 6.478, 9.799], [9.033, 1.313, 10.219], [4.68, 4.575, 14.439], [10.764, 9.372, 14.414], [7.872, 6.982, 7.806], [10.147, 10.115, 5.705], [5.003, 0.852, 5.469], [8.81, 7.831, 12.006], [10.431, 7.896, 9.728], [0.218, 3.897, 7.725], [5.865, 1.447, 10.774], [1.871, 1.212, 12.038], [9.927, 5.966, 6.289], [1.153, 6.205, 8.288], [6.296, 9.063, 11.902], [7.592, 0.254, 5.479], [3.592, 7.731, 14.879], [3.555, 4.084, 8.233], [7.492, 1.328, 10.612], [4.387, 7.336, 12.029], [4.741, 2.993, 14.525], [0.993, 2.351, 11.336], [6.264, 4.364, 6.474], [5.208, 5.99, 11.658], [9.75, 10.387, 9.901], [1.844, 6.27, 10.938], [4.898, 4.13, 9.146], [9.897, 2.004, 11.445], [6.743, 2.852, 6.024], [3.355, 4.049, 6.607], [1.409, 3.759, 12.001], [0.94, 9.397, 7.857], [4.732, 4.597, 5.919], [8.635, 9.6, 6.006], [7.573, 8.525, 9.856], [5.126, 9.954, 21.454], [9.126, 1.371, 19.638], [1.289, 4.313, 19.084], [10.632, 2.195, 16.927], [7.286, 3.008, 19.223], [7.895, 1.208, 23.214], [2.597, 9.953, 21.248], [1.355, 2.955, 22.836], [7.894, 8.21, 23.226], [3.472, 6.686, 17.48], [7.894, 4.703, 23.22], [5.451, 4.709, 23.263], [5.171, 0.848, 17.876], [5.451, 8.203, 23.265], [5.13, 2.957, 21.449], [5.441, 3.154, 18.277], [8.206, 2.037, 14.361], [8.965, 4.253, 19.527], [3.776, 4.859, 19.516], [10.616, 0.403, 14.975], [6.6, 2.955, 22.843], [10.373, 9.954, 21.457], [4.969, 1.06, 14.305], [3.246, 1.654, 17.381], [9.0, 1.357, 16.204], [5.453, 1.207, 23.265], [7.846, 6.463, 21.265], [6.598, 9.954, 22.846], [2.984, 4.109, 17.024], [3.836, 8.006, 19.692], [1.836, 1.123, 16.055], [1.35, 6.455, 22.839], [2.911, 2.96, 19.024], [2.36, 10.177, 19.101], [6.614, 1.162, 19.315], [4.012, 8.205, 21.734], [6.594, 6.456, 22.846], [0.892, 6.622, 17.465], [1.14, 10.139, 17.48], [9.259, 8.207, 21.748], [1.877, 2.96, 15.205], [7.844, 9.956, 21.261], [10.323, 2.908, 18.838], [5.129, 6.457, 21.446], [10.707, 4.709, 23.267], [5.663, 8.054, 16.037], [2.648, 8.208, 23.212], [3.178, 0.499, 14.747], [10.375, 6.458, 21.453], [2.188, 6.393, 19.115], [8.044, 10.121, 19.139], [3.901, 1.14, 19.658], [4.015, 4.706, 21.731], [3.852, 9.73, 17.719], [5.624, 5.184, 15.62], [2.601, 2.958, 21.248], [9.208, 8.498, 19.356], [2.648, 4.702, 23.205], [4.98, 8.062, 18.124], [4.017, 1.205, 21.731], [9.263, 4.707, 21.746], [10.708, 1.206, 23.266], [10.377, 2.959, 21.453], [1.353, 9.953, 22.838], [1.372, 8.324, 19.246], [9.265, 1.206, 21.743], [2.648, 1.203, 23.202], [6.188, 6.339, 18.039], [10.46, 8.458, 17.708], [2.599, 6.462, 21.252], [10.706, 8.203, 23.27], [7.85, 2.961, 21.259], [5.078, 5.049, 12.953], [8.912, 10.232, 17.278], [6.999, 6.562, 16.254], [2.613, 3.914, 15.724], [8.082, 6.706, 14.447], [5.96, 0.88, 16.03], [5.191, 9.222, 14.045], [8.845, 7.592, 16.427], [8.232, 2.678, 17.489], [6.343, 9.465, 18.348], [9.237, 8.811, 14.357], [8.152, 3.015, 13.563], [1.377, 1.604, 19.301], [2.178, 6.78, 15.84], [3.099, 4.986, 14.848], [8.796, 7.734, 15.061], [8.799, 6.012, 12.674], [4.76, 8.32, 15.039], [4.781, 4.94, 17.649], [10.728, 5.807, 13.194]]}, "run_times": ["melt and quench of 2 cells with the learned potential PET-MAD, 64 runs (164 atoms): 2,344 to 6,112 s each on 4 vCPUs (AMD EPYC, Intel Xeon).", "r²SCAN relaxation, 128 runs (164 atoms): 100 to 1,274 s each on 16 vCPUs (AMD EPYC, Intel Xeon).", "HSE06 single point, 4 runs (164 atoms): 484 to 896 s each on 16 vCPUs (AMD EPYC, Intel Xeon)."]}